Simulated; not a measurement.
{"formula": "HfPd3Zn2", "space_group": "P-3m1", "property": "plasma frequency and Fermi velocity", "method": {"name": "r²SCAN", "program": "The DFT code and BoltzTraP2 26.3.1", "known_error": "In our tests on 28 metals, its plasma frequencies missed the measured ones by 13% in the median and were mostly too high, most of all in the magnets Fe and FeSn, at 1.7 and 2.6 times the measured."}, "notes": ["BoltzTraP2 interpolated the bands from 6341 irreducible k-points. The sums over the Fermi surface are at 300 K, without spin–orbit coupling. The plasma frequency is Drude's, unscreened. All electrons are taken to have one mean free path λ, which isn't calculated. Correlations that make electrons heavier are left out."], "values": {"plasma_frequency_eV": 4.56, "rms_fermi_velocity_1e5_m_per_s": 5.03, "resistivity_times_mean_free_path_1e-16_ohm_m2": 12.7, "lowest_plasma_frequency_eV": 3.69, "highest_plasma_frequency_eV": 4.94, "resistivity_times_mean_free_path_along_best_axis_1e-16_ohm_m2": 11.0, "resistivity_times_mean_free_path_along_worst_axis_1e-16_ohm_m2": 18.2}, "structure": {"cell": {"a": 4.425, "c": 10.865}, "sites": [["Hf", "2d", "1/3", "2/3", 0.1734], ["Pd", "2c", 0, 0, 0.2648], ["Pd", "2d", "1/3", "2/3", 0.4217], ["Pd", "2d", "1/3", "2/3", 0.9181], ["Zn", "1a", 0, 0, 0], ["Zn", "1b", 0, 0, 0.5], ["Zn", "2d", "1/3", "2/3", 0.6648]], "relaxed_in": "r²SCAN", "starting_structure": "a calculated one from the Alexandria database"}, "ground_state": {"method": "r²SCAN", "program": "dft", "energy_above_hull_meV_per_atom": 31, "magnetic_order": "none"}, "notes_on_the_results": {"notes": ["The plasma frequency is 4.94 eV in the ab plane and 3.69 along c, with a root mean square of 4.56. On their own k-mesh, these sums have 0.48 states per eV and atom at the Fermi level.", "The resistivity times λ is 11.0 × 10⁻¹⁶ Ω m² in the ab plane and 18.2 along c, with a harmonic mean of 12.7."]}, "run_times": {"this_property": ["r²SCAN single point with band energies (12 atoms, 243 k-points, bands at 60 k-points): 36 s on 4 vCPUs (Intel Xeon).", "r²SCAN single point with band energies, 18 runs (12 atoms, 243 k-points): from 6 s (bands at 119 k-points) to 82 s (bands at 906 k-points) on 16 vCPUs, summing to 11 min.", "BoltzTraP2, band interpolation and Boltzmann transport, 5 runs (12 atoms, 7 bands): from 6 s (60 irreducible k-points) to 42 s (2,234 irreducible k-points) on 4 vCPUs (AMD EPYC), summing to 75 s.", "BoltzTraP2, band interpolation and Boltzmann transport (12 atoms, 7 bands, 6,341 irreducible k-points): 2.5 min on 32 vCPUs (AMD EPYC).", "Together these used 4.5 vCPU-hours."]}}